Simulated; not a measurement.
{"formula": "Nb5Mo4Ni", "space_group": "P4/mmm", "property": "magnetic ground state among collinear orders", "method": {"name": "r²SCAN", "program": "dft", "known_error": "On metals of V to Ni other than oxides and halides in our tests, it told rightly whether a magnet has a net moment or is an antiferromagnet in 82 of 96, made strong magnets' net moments 14% too large on average, and gave moments to 13 of 22 that have no magnetic order. Its competing phases and elements may have used any of our builds. Put on one zero, their energies agreed within 0.13 meV per atom in nine of ten, but about one magnetic run in fifty ended in another state."}, "notes": ["The moments are spins alone, and a site's is that within a sphere whose radius is about 0.4 of its atom's shortest bond.", "Plain r²SCAN's moments in the antiferromagnetic metals that we tested were about right where the measured ones are large, but 1 to 2 μB too high where those are about 2 μB or less. Plain r²SCAN also gives moments, small or large, to many metals that have no magnetic order."], "caution": "Some of these results are doubtful; see the notes after them.", "structure": {"cell": {"a": 3.221, "c": 15.699}, "sites": [["Nb", "1a", 0, 0, 0], ["Nb", "2g", 0, 0, 0.2053], ["Nb", "2g", 0, 0, 0.4057], ["Mo", "2h", 0.5, 0.5, 0.1022], ["Mo", "2h", 0.5, 0.5, 0.3082], ["Ni", "1d", 0.5, 0.5, 0.5]], "relaxed_in": "r²SCAN", "starting_structure": "a calculated one from the Alexandria database"}, "values": {"magnetic_order": "antiferromagnetic", "kind_of_order_is_decided_in_this_method": true, "net_moment_μB_per_formula_unit": 0.0, "site_moments_μB": {"Ni": [0.55, -0.55]}, "list_of_orders": [{"order": "the ground state's order (spins opposed in all of the Ni–Ni pairs at 3.22 Å)", "energy_meV_per_magnetic_atom": -3.5}, {"order": "parallel spins (0.2 μB on Nb and 0.4 μB on Ni)", "energy_meV_per_magnetic_atom": 0}, {"order": "spins opposed in none of the Ni–Ni pairs at 3.22 Å and all of the Nb3–Nb3 pairs at 12.73 Å (0.2 μB on Nb and 0.4 μB on Ni)", "energy_meV_per_magnetic_atom": 0.3}]}, "ground_state": {"method": "r²SCAN", "program": "dft", "energy_above_hull_meV_per_atom": 48}, "notes_on_the_results": {"notes": ["By their coarse meshes of k-points, the list's energies can be several meV off.", "Spins are opposed in all of the Ni–Ni pairs at 3.22 Å and in none at 4.55 Å. The spins form alternating (111) layers, 2.3 Å apart.", "This is the lowest state found from 14 collinear starts. The list's distances and energies, per Ni, are from rougher runs with fewer k-points, on the structure relaxed from parallel spins. With the two compared states relaxed and with the full k-points, this state lies 7.4 meV per Ni below parallel spins. The list leaves out further states, from +9.9 up."]}}